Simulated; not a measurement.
{"conductor": "WSi2 (C11b)", "boundary": "(111)[1-10] symmetric tilt boundary", "disorientation_deg": 32, "series": ["The resistance of grain boundaries in WSi2 (C11b): symmetric tilt about [1-10]", "The resistance of grain boundaries in WSi2 (C11b): twins by 180° about the boundary's normal", "The resistance of the (111)[1-10] symmetric tilt boundary in C11b conductors"], "method": "Landauer transmission at zero bias between two semi-infinite perfect crystals, from plane-wave PAW DFT in our DFT code, in r²SCAN, PBEsol, LAK (the meta-GGA of Lebeda, Aschebrock and Kümmel) and PBEsol+SOC (with spin–orbit coupling), all on one structure. The junction's potential comes from a slab of 187 atoms, with about 25 Å or more of each crystal, k-points that span 38 Å or more, a Gaussian smearing of 0.1 eV and no search for lower electronic states. The program then solved that slab again with Fermi–Dirac occupations at 300 K, on k-points that it chose for an error of 1% in the resistance (612 inequivalent ones in r²SCAN, where the table of runs counts the first run's). Each crystal's potential comes from a bulk run of its own. The plane waves fade out smoothly around 330 eV in r²SCAN, 330 eV in PBEsol, 570 eV in LAK and 330 eV in PBEsol+SOC. The conductance per area, G, is averaged over the electrons' energies at 300 K, with the atoms at rest, and is summed over 1,314 inequivalent k-points in r²SCAN, which the program refined. With G₁ and G₂ the perfect crystals' ballistic conductances, the specific resistance is 1/G − (1/G₁ + 1/G₂)/2, a formula that takes the arriving electrons' directions to be randomised. 1 fΩ m² is 10⁻¹⁵ Ω m².", "structure_found_by": "The clean boundary is flat, ordered and at 0 K. 2,789 trials on interatomic potentials, ranked by the learned potential PET-MAD, proposed its forms, at the crystal's own composition. r²SCAN relaxed the best in a periodic bicrystal, whose boundaries are about 12 Å apart, and this is the lowest that ended soundly, or the simplest that ties with it. It was then set between two perfect crystals at r²SCAN's lattice, which were held at the offset of that bicrystal's grains, and r²SCAN relaxed the 18 Å between them again, in a slab with about 7 Å or more of each.", "tests": "On 15 ordered grain boundaries in 11 conductors, 25 Å of each crystal in the slab changed the resistance by at most 0.5%. Relaxing a region about 10 Å thicker around each of those boundaries changed its resistance by at most 2%. As a second code, SIESTA with TBtrans repeated 200 of our smaller ordered boundaries in PBEsol, on the same structures and by the same formula. Of those, 95 had a guest, and 183 were drawn at random. It gave no result on 2 more. Our DFT code's whole resistance differed from SIESTA's by a median 1.3%, and by at most 20%.", "lab_check": "We found no usable measurement of the resistance of a boundary or fault in such a compound. On elemental metals' clean boundaries this method missed its lab check, as in earlier studies, since real polycrystals resisted up to several times as much.", "doubts": ["Some of these results are doubtful; see the notes after them."], "results": {"r²SCAN": {"specific_resistance_fOhm_m2": 8.49, "conductance_per_fOhm_m2": 0.06386, "perfect_crystal's_ballistic_conductance_per_fOhm_m2": 0.139, "percent_of_channels_reflected": 54.2, "program's_estimate_of_the_k_sum's_error_in_the_conductance_percent": 0.7}, "PBEsol": {"specific_resistance_fOhm_m2": 8.92, "conductance_per_fOhm_m2": 0.06375, "perfect_crystal's_ballistic_conductance_per_fOhm_m2": 0.148, "percent_of_channels_reflected": 56.9, "program's_estimate_of_the_k_sum's_error_in_the_conductance_percent": 0.7}, "LAK": {"specific_resistance_fOhm_m2": 8.01, "conductance_per_fOhm_m2": 0.06492, "perfect_crystal's_ballistic_conductance_per_fOhm_m2": 0.135, "percent_of_channels_reflected": 52.0, "program's_estimate_of_the_k_sum's_error_in_the_conductance_percent": 0.6}, "PBEsol+SOC": {"specific_resistance_fOhm_m2": 8.55, "conductance_per_fOhm_m2": 0.06418, "perfect_crystal's_ballistic_conductance_per_fOhm_m2": 0.142, "percent_of_channels_reflected": 54.9, "program's_estimate_of_the_k_sum's_error_in_the_conductance_percent": 0.7}}, "range_across_methods_as_percent_of_their_mean": 10.8, "resistivity_that_one_such_boundary_across_a_line_every_10_nm_would_add_uOhm_cm": {"r²SCAN": 84.9, "PBEsol": 89.2, "LAK": 80.1, "PBEsol+SOC": 85.5}, "copper_calculated_likewise": {"boundary": "Σ5 (210)[001] symmetric tilt boundary", "specific_resistance_fOhm_m2": {"r²SCAN": 0.142, "PBEsol": 0.14, "LAK": 0.146}, "this_boundary's_over_that": {"r²SCAN": 60, "PBEsol": 64, "LAK": 55}}, "the_boundary": {"about": "In r²SCAN, for the clean boundary in the periodic bicrystal. A bond joins unlike atoms within 3.27 Å. An atom is disturbed if its neighbours lie, as a root mean square, over a tenth of the shortest bond from their places in either grain.", "lattice_constants_A": [3.212, 3.212, 7.804], "energy_J_m2": 2.053, "excess_volume_A3_per_A2": 0.29, "repeat's_area_A2": 36.9, "the_boundary's_plane_is": "no mirror or glide plane", "disturbed_atoms_per_nm2": 37.9, "net_bonds_missing_per_nm2": 13.5, "shortest_distances_A": {"bicrystal": {"Si–Si": 2.34, "Si–W": 2.43, "W–W": 3.14}, "bulk": {"Si–Si": 2.58, "Si–W": 2.61, "W–W": 3.21}}}, "its_electrons": {"method": "r²SCAN", "percent_reflected_at_0.15_eV_below_the_Fermi_level_at_it_and_0.15_eV_above": [54, 54, 57], "least_and_most_Bader_charge_e": {"between_the_crystals": {"W": [0.05, 0.24], "Si": [-0.14, 0.02]}, "in_the_lower_crystal": {"Si": -0.04, "W": 0.08}}}, "structure": {"repeat_in_the_plane_A": [[4.5419, 0.0, 0.0], [-2.2709, 8.1274, 0.0]], "lower_crystal": {"fills_the_heights_below_A": 3.109, "vectors_A": [[-4.5419, 0.0, 0.0], [2.2709, -8.1274, 0.0], [2.2709, -3.7465, 1.0902]], "atoms_A": [["W", 1.66, 9.082, 5.469], ["Si", 1.66, 6.573, 6.199], ["Si", 1.66, 4.098, 6.919]]}, "atoms_between_A": [["W", 1.66, 0.316, 3.285], ["Si", 1.66, 7.2, 3.646], ["Si", -0.611, 5.938, 4.023], ["W", 1.66, 4.695, 4.372], ["Si", -0.611, 3.452, 4.74], ["Si", 1.66, 2.189, 5.113], ["W", 3.931, 0.943, 5.462], ["Si", -0.611, 7.827, 5.832], ["Si", 1.66, 6.568, 6.2], ["W", -0.612, 5.326, 6.547], ["Si", 1.659, 4.088, 6.927], ["Si", -0.609, 2.813, 7.292], ["W", 1.66, 1.567, 7.622], ["Si", 3.931, 0.333, 8.047], ["Si", -0.607, 7.209, 8.391], ["W", 1.655, 5.963, 8.728], ["Si", -0.633, 4.68, 9.125], ["Si", 1.672, 3.402, 9.429], ["W", -0.596, 2.193, 9.743], ["Si", 1.671, 0.945, 10.303], ["Si", 1.7, 7.927, 10.714], ["W", -0.616, 6.556, 10.871], ["Si", 1.489, 5.187, 11.126], ["Si", -0.578, 3.858, 11.834], ["W", 1.703, 2.805, 11.908], ["Si", 0.667, 7.259, 12.934], ["Si", 2.799, 5.857, 12.948], ["W", 0.586, 0.234, 13.384], ["Si", 2.951, 1.54, 13.689], ["Si", 0.526, 2.814, 14.058], ["W", 2.888, 4.043, 14.563], ["Si", 0.604, 5.279, 14.849], ["Si", -1.651, 6.571, 15.263], ["W", 0.611, 7.794, 15.56], ["Si", 0.615, 0.924, 15.881], ["Si", 2.868, 2.152, 16.289], ["W", 0.605, 3.41, 16.666], ["Si", 2.878, 4.654, 17.04], ["Si", 0.609, 5.926, 17.387], ["W", -1.662, 7.171, 17.774], ["Si", 2.88, 0.278, 18.106], ["Si", 0.61, 1.547, 18.477], ["W", 2.881, 2.786, 18.851], ["Si", 0.61, 4.024, 19.203], ["Si", 2.88, 5.295, 19.578], ["W", 0.609, 6.534, 19.936], ["Si", -1.661, 7.778, 20.299], ["Si", 2.881, 0.914, 20.667], ["W", 0.61, 2.155, 21.025]], "upper_crystal": {"fills_the_heights_above_A": 21.205, "vectors_A": [[4.5419, 0.0, 0.0], [-2.2709, 8.1274, 0.0], [-2.2709, 3.7465, 1.0902]], "atoms_A": [["W", 0.61, -0.954, 17.754], ["Si", 0.61, 1.555, 18.484], ["Si", 0.61, 4.03, 19.204]]}}, "notes_on_the_results": {"doubts": ["In r²SCAN, PBEsol, LAK and PBEsol+SOC: a crystal has few channels. ", "In PBEsol+SOC: the program didn't reach its target for the k-points."]}, "run_times": ["r²SCAN relaxation between two leads, in our DFT code (87 atoms): 13 s on one H200.", "r²SCAN transmission in our DFT code (187 atoms): 1,397 s on one H200.", "PBEsol transmission in our DFT code (187 atoms): 1,233 s on one H200.", "LAK transmission in our DFT code (187 atoms): 6,933 s on one H200.", "PBEsol+SOC transmission in our DFT code (187 atoms): 2,654 s on one H200."]}